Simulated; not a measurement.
{"series": "Ions by the loss of F from SiFₙ(NH2), in the gas", "what_changes": "the number of F ligands, n", "about": "These values are gathered from the members' own records, and the series may have further members that aren't given here. A pair of members is compared in the methods that have both. The methods disagree on it if two put it in opposite orders, each by more than any stated margin, and it's otherwise too close to tell if one is within that margin. Signs are counted likewise. A percentage is null where the mean size is within the margin. Agreement between methods doesn't show that they're right.", "quantities": [{"quantity": "the threshold at 0 K of dissociative attachment, with the electron on what is lost, in eV", "methods_and_checks": ["A threshold is the least energy that an electron has to bring for the parts at rest, with no barrier or resonance calculated, and a negative one means that the step gives out energy. Single points in PySCF, in a triple-zeta basis with diffuse functions (quadruple zeta for CCSD(T)), on ωB97X-D3(BJ) structures, with a shared spin–orbit shift and, unless the value is vertical, zero-point energy. A member may never have been made. Each ion has the lowest form that any start reached. Other isomers weren't searched for, and may lie lower. Thresholds of attachment aren't checked against measurements."], "members": [{"member": "e⁻ + SiF(NH2) → Si(NH2) + F⁻", "ωB97M-V": 3.06, "PBE0-D3(BJ)": 2.89, "r²SCAN-D4": 2.93, "B2GP-PLYP-D3(BJ)": 2.92, "CCSD(T)": 2.99}, {"member": "e⁻ + SiF2(NH2) → SiF(NH2) + F⁻", "ωB97M-V": 1.01, "PBE0-D3(BJ)": 1.32, "r²SCAN-D4": 1.5, "B2GP-PLYP-D3(BJ)": 1.19, "CCSD(T)": 1.18}, {"member": "e⁻ + SiF3(NH2) → SiF2(NH2) + F⁻", "ωB97M-V": 3.71, "PBE0-D3(BJ)": 3.53, "r²SCAN-D4": 3.55, "B2GP-PLYP-D3(BJ)": 3.61, "CCSD(T)": 3.75}], "agreement": {"margin": 0.05, "all methods": {"on_each_member's_sign": {"agree": 3, "disagree": 0}, "on_each_pair's_order": {"agree": 3, "disagree": 0}}, "PBE0-D3(BJ) against ωB97M-V": {"on_each_member's_sign": {"agree": 3, "disagree": 0}, "on_each_pair's_order": {"agree": 3, "disagree": 0}, "mean_difference": -0.0133, "mean_absolute_difference_as_percent_of_the_mean_size": 8.5, "mean_absolute_difference_in_changes_between_members_as_percent_of_their_mean_size": 18.1}, "r²SCAN-D4 against ωB97M-V": {"on_each_member's_sign": {"agree": 3, "disagree": 0}, "on_each_pair's_order": {"agree": 3, "disagree": 0}, "mean_difference": 0.0667, "mean_absolute_difference_as_percent_of_the_mean_size": 10.0, "mean_absolute_difference_in_changes_between_members_as_percent_of_their_mean_size": 24.1}, "B2GP-PLYP-D3(BJ) against ωB97M-V": {"on_each_member's_sign": {"agree": 3, "disagree": 0}, "on_each_pair's_order": {"agree": 3, "disagree": 0}, "mean_difference": -0.02, "mean_absolute_difference_as_percent_of_the_mean_size": 5.4, "mean_absolute_difference_in_changes_between_members_as_percent_of_their_mean_size": 11.9}, "CCSD(T) against ωB97M-V": {"on_each_member's_sign": {"agree": 3, "disagree": 0}, "on_each_pair's_order": {"agree": 3, "disagree": 0}, "mean_difference": 0.0467, "mean_absolute_difference_as_percent_of_the_mean_size": 3.6, "mean_absolute_difference_in_changes_between_members_as_percent_of_their_mean_size": 8.9}}}, {"quantity": "the threshold at 0 K of dissociative ionisation, in eV", "methods_and_checks": ["A threshold is the least energy that an electron has to bring for the parts at rest, with no barrier or resonance calculated, and a negative one means that the step gives out energy. Single points in PySCF, in a triple-zeta basis with diffuse functions (quadruple zeta for CCSD(T)), on ωB97X-D3(BJ) structures, with a shared spin–orbit shift and, unless the value is vertical, zero-point energy. A member may never have been made. Each ion has the lowest form that any start reached. Other isomers weren't searched for, and may lie lower. The check that follows covers only the members that are marked as within it. On 16 measured thresholds of dissociative ionisation (of halomethanes, three hydrides and three carbonyls), ωB97M-V is off by a mean of 0.25 eV (2.1%), which passes the limit of 3% that was set beforehand, as do its trends."], "members": [{"member": "e⁻ + SiF(NH2) → Si(NH2)⁺ + F + 2 e⁻", "ωB97M-V": 13.02, "PBE0-D3(BJ)": 13.07, "r²SCAN-D4": 13.24, "B2GP-PLYP-D3(BJ)": 13.06, "CCSD(T)": 13.16}, {"member": "e⁻ + SiF2(NH2) → SiF(NH2)⁺ + F + 2 e⁻", "ωB97M-V": 13.72, "PBE0-D3(BJ)": 13.72, "r²SCAN-D4": 13.84, "B2GP-PLYP-D3(BJ)": 13.76, "CCSD(T)": 13.87}, {"member": "e⁻ + SiF3(NH2) → SiF2(NH2)⁺ + F + 2 e⁻", "ωB97M-V": 14.48, "PBE0-D3(BJ)": 14.4, "r²SCAN-D4": 14.52, "B2GP-PLYP-D3(BJ)": 14.49, "CCSD(T)": 14.61}], "agreement": {"margin": 0.05, "all methods": {"on_each_member's_sign": {"agree": 3, "disagree": 0}, "on_each_pair's_order": {"agree": 3, "disagree": 0}}, "PBE0-D3(BJ) against ωB97M-V": {"on_each_member's_sign": {"agree": 3, "disagree": 0}, "on_each_pair's_order": {"agree": 3, "disagree": 0}, "mean_difference": -0.01, "mean_absolute_difference_as_percent_of_the_mean_size": 0.3, "mean_absolute_difference_in_changes_between_members_as_percent_of_their_mean_size": 8.9}, "r²SCAN-D4 against ωB97M-V": {"on_each_member's_sign": {"agree": 3, "disagree": 0}, "on_each_pair's_order": {"agree": 3, "disagree": 0}, "mean_difference": 0.127, "mean_absolute_difference_as_percent_of_the_mean_size": 0.9, "mean_absolute_difference_in_changes_between_members_as_percent_of_their_mean_size": 12.3}, "B2GP-PLYP-D3(BJ) against ωB97M-V": {"on_each_member's_sign": {"agree": 3, "disagree": 0}, "on_each_pair's_order": {"agree": 3, "disagree": 0}, "mean_difference": 0.03, "mean_absolute_difference_as_percent_of_the_mean_size": 0.2, "mean_absolute_difference_in_changes_between_members_as_percent_of_their_mean_size": 2.1}, "CCSD(T) against ωB97M-V": {"on_each_member's_sign": {"agree": 3, "disagree": 0}, "on_each_pair's_order": {"agree": 3, "disagree": 0}, "mean_difference": 0.14, "mean_absolute_difference_as_percent_of_the_mean_size": 1.0, "mean_absolute_difference_in_changes_between_members_as_percent_of_their_mean_size": 1.4}}}, {"quantity": "the threshold at 0 K of dissociative attachment, with the electron on what remains, in eV", "methods_and_checks": ["A threshold is the least energy that an electron has to bring for the parts at rest, with no barrier or resonance calculated, and a negative one means that the step gives out energy. Single points in PySCF, in a triple-zeta basis with diffuse functions (quadruple zeta for CCSD(T)), on ωB97X-D3(BJ) structures, with a shared spin–orbit shift and, unless the value is vertical, zero-point energy. A member may never have been made. Each ion has the lowest form that any start reached. Other isomers weren't searched for, and may lie lower. Thresholds of attachment aren't checked against measurements."], "members": [{"member": "e⁻ + SiF(NH2) → Si(NH2)⁻ + F", "note": "The singlet of Si(NH2)⁻ lies too close to its triplet to be sure of its spin.", "ωB97M-V": 6.47, "PBE0-D3(BJ)": 6.01, "r²SCAN-D4": 6.05, "B2GP-PLYP-D3(BJ)": 6.32, "CCSD(T)": 6.3}, {"member": "e⁻ + SiF2(NH2) → SiF(NH2)⁻ + F", "ωB97M-V": 4.75, "PBE0-D3(BJ)": 4.72, "r²SCAN-D4": 4.93, "B2GP-PLYP-D3(BJ)": 4.88, "CCSD(T)": 4.85}, {"member": "e⁻ + SiF3(NH2) → SiF2(NH2)⁻ + F", "ωB97M-V": 5.23, "PBE0-D3(BJ)": 5.18, "r²SCAN-D4": 5.38, "B2GP-PLYP-D3(BJ)": 5.35, "CCSD(T)": 5.38}], "agreement": {"margin": 0.05, "all methods": {"on_each_member's_sign": {"agree": 3, "disagree": 0}, "on_each_pair's_order": {"agree": 3, "disagree": 0}}, "PBE0-D3(BJ) against ωB97M-V": {"on_each_member's_sign": {"agree": 3, "disagree": 0}, "on_each_pair's_order": {"agree": 3, "disagree": 0}, "mean_difference": -0.18, "mean_absolute_difference_as_percent_of_the_mean_size": 3.3, "mean_absolute_difference_in_changes_between_members_as_percent_of_their_mean_size": 25.0}, "r²SCAN-D4 against ωB97M-V": {"on_each_member's_sign": {"agree": 3, "disagree": 0}, "on_each_pair's_order": {"agree": 3, "disagree": 0}, "mean_difference": -0.03, "mean_absolute_difference_as_percent_of_the_mean_size": 4.6, "mean_absolute_difference_in_changes_between_members_as_percent_of_their_mean_size": 34.9}, "B2GP-PLYP-D3(BJ) against ωB97M-V": {"on_each_member's_sign": {"agree": 3, "disagree": 0}, "on_each_pair's_order": {"agree": 3, "disagree": 0}, "mean_difference": 0.0333, "mean_absolute_difference_as_percent_of_the_mean_size": 2.4, "mean_absolute_difference_in_changes_between_members_as_percent_of_their_mean_size": 16.3}, "CCSD(T) against ωB97M-V": {"on_each_member's_sign": {"agree": 3, "disagree": 0}, "on_each_pair's_order": {"agree": 3, "disagree": 0}, "mean_difference": 0.0267, "mean_absolute_difference_as_percent_of_the_mean_size": 2.6, "mean_absolute_difference_in_changes_between_members_as_percent_of_their_mean_size": 18.6}}}]}